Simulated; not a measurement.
{"formula": "Ta2MnB2", "space_group": "P4/mbm", "property": "Bader charges", "method": {"name": "r²SCAN, with Bader's analysis of the density", "program": "our DFT code", "known_error": "In our tests on over 100 crystals, our DFT code's and VASP's mean charges of an element differed by 0.01 e in the median, and by about 0.3 e at most, in perchlorates, where our DFT code's match a calculation with all the electrons."}, "notes": ["A Bader charge is not an oxidation state: in a salt it's usually smaller, and in an alloy it also counts how the atoms share the space.", "Our own script averages the atoms' charges, and gives any maximum of the density on a bond between two like atoms of a non-metal or metalloid to those atoms.", "Electrons between the atoms, as in an electride, count as an atom's unless the density has a maximum there.", "The values leave out spin–orbit coupling.", "The remaining notes are on the crystal's structure and ground state.", "r²SCAN can give a metal moments that are too large, or that the real one lacks, and can choose the wrong order."], "structure": {"cell": {"a": 5.821, "c": 3.304}, "sites": [["Ta", "4g", 0.18, 0.68, 0], ["Mn", "2b", 0, 0, 0.5], ["B", "4h", 0.3873, 0.8873, 0.5]], "relaxed_in": "r²SCAN", "starting_structure": "a calculated one, made by putting other elements into a structure from the Materials Project or the Crystallography Open Database and relaxing it with the learned potential PET-OMat"}, "values": {"mean_charges_e": {"Ta": 1.34, "Mn": 0.02, "B": -1.35}, "mean_basin_volumes_Å3": {"Ta": 12.2, "Mn": 11.3, "B": 10.1}}, "ground_state": {"method": "r²SCAN", "program": "our DFT code", "energy_above_hull_meV_per_atom": 10, "magnetic_order": "antiferromagnetic"}, "run_times": {"this_property": ["Our DFT code, r²SCAN single point with Bader charges (20 atoms, 400 k-points, spin-polarised): 63 s on 16 vCPUs (AMD EPYC)."]}}